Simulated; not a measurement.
{"formula": "InSbS3", "space_group": "Pnma", "property": "point defect", "of": {"defect": "interstitial In"}, "method": {"name": "r²SCAN+rVV10 supercell at one k-point, searched from several starting structures in PBEsol, corrected for its size, and set against HSE06's band edges, with the energies of the states that are stable or nearly so from a larger supercell of 120 atoms", "program": "VASP 6.6.1, with our DFT code for the band edges and the permittivity, and pydefect 0.10.1 for the correction", "known_error": "This sort of defect wasn't checked systematically, but donors' levels deeper than 0.1 eV were 0.4 eV from measured ones on average, and anion vacancies' 0.6 eV; formation energies were 0.5 eV off for Schottky and Frenkel pairs, nearly all in halides, and a like calculation of neutral oxygen vacancies was 0.8 eV off; those tests had no larger supercell."}, "notes": ["Charges from +3 to +1 were calculated, in a supercell of 60 atoms whose images lie 10.1 Å apart. There, at one mean-value k-point, away from Γ, VASP relaxed 22 defect structures with PBEsol, and then, with r²SCAN+rVV10, the best at each charge that the defect held. A relaxation stops, often at its first step in the second functional, once it is predicted to gain under 4 meV more in the first or 8 meV in the second, and that gain is counted. One that runs out of steps may have up to 50 meV left. The size correction (after Kumagai and Oba) uses a static permittivity of 16 to 37 by axis.", "Each charge's spin was chosen in PBEsol, at a k-point that splits degenerate levels, so a higher one may be the true one. Only its likeliest places were calculated, so a lower one may have been missed. Only the nearest neighbours are listed, so longer bonds may be left out.", "The remaining notes are on the crystal's structure and ground state.", "The gap in r²SCAN+rVV10 is typically 20 to 30% too narrow, by our tests."], "caution": "Some of these results are doubtful; see the notes after them.", "structure": {"cell": {"a": 9.325, "b": 3.824, "c": 13.277}, "sites": [["In", "4c", 0.1526, 0.25, 0.0438], ["Sb", "4c", 0.0268, 0.25, 0.6505], ["S", "4c", 0.001, 0.25, 0.8833], ["S", "4c", 0.1587, 0.25, 0.484], ["S", "4c", 0.3094, 0.25, 0.2082]], "relaxed_in": "r²SCAN+rVV10", "starting_structure": "a calculated one from the Materials Project"}, "values": {"host_band_gap_eV": 2.14, "stable_charges": [3, 1], "further_charges_may_be_stable": true, "transition_levels": [{"charges": "+3/+1", "above_valence_band_eV": 1.38, "below_conduction_band_eV": 0.75}], "formation_energy_with_fermi_level_at_valence_band_top_eV": {"+3": -2.26, "+2": -0.76, "+1": 0.51}, "formation_energy_with_fermi_level_in_mid_gap_eV": 0.94, "growth_for_these_energies": {"favours_the_defect": "most", "chemical_potentials_from_elements_at_0_K_eV": {"In": -1.08}, "in_equilibrium_with": ["elemental Sb", "solid In₂S₃ from the Materials Project"]}, "opposite_growth": {"chemical_potentials_from_elements_at_0_K_eV": {"In": -1.99}, "in_equilibrium_with": ["elemental S", "solid Sb₂S₃ from the Materials Project"], "adds_to_formation_energy_eV": 0.91}, "capture_of_a_carrier": {"charge_before": 1, "captures": "hole", "zero_phonon_line_eV": 1.26, "relaxation_energy_eV": 0.4, "mean_phonon_energy_meV": 20, "huang_rhys_factor": null, "classical_barrier_to_nonradiative_capture_eV": 0.47, "emission_peak_if_radiative_eV": 0.87, "emission_width_at_300_K_eV": 0.35}}, "ground_state": {"method": "r²SCAN+rVV10", "program": "our DFT code", "energy_above_hull_meV_per_atom": 0, "magnetic_order": "none"}, "notes_on_the_results": {"notes": ["Aligned by the mean electrostatic potential, HSE06's valence-band top lies 0.30 eV below r²SCAN+rVV10's, and its conduction-band bottom 0.21 eV above r²SCAN+rVV10's, whose gap is 1.62 eV with the supercell's settings. These values leave out spin–orbit coupling, which narrows the ground state's gap by 0.03 eV. Unless it is said below, a deep level stays put while those edges move, so its depth changes by that edge's shift.", "With r²SCAN+rVV10, VASP also relaxed the states that are stable or nearly so in a larger supercell, of 120 atoms whose images lie 14.8 Å apart, and corrected them likewise. That changed their energies by −0.06 eV at +3, −0.01 eV at +2 and +0.05 eV at +1. The results include those changes, while the structures, the relaxation that follows a capture and any other state's energy are the first cell's. Counting from the valence-band top, the first cell alone gave (+3/+1) at 1.33 eV; (+1/0) shallow, under 0.01 eV from the conduction-band bottom by a hydrogen-like model. Not all of that is settled.", "The level (+3/+1) takes more than one electron at once (negative U), and there the charge +2 lies 0.12 eV higher.", "At a charge of +3, it has 4 S at 2.37 to 2.45 Å. At a charge of +1, it has 5 S at 2.63 to 3.09 Å and 1 Sb at 2.90 Å.", "From its element at 0 K, whatever else that would form, it costs 1.08 eV less.", "At a charge of +1 the defect can capture a hole from the valence-band top, which frees 1.26 eV. The atoms then move, by 10.3 amu^½ Å in mass-weighted distance, and give 0.40 eV to phonons, so the emission peaks at 0.87 eV. Of that relaxation, 0.09 eV is the correction for the cell's size, mostly for the ions' polarisation beyond it. The motion and its forces are only those within the cell. By the forces that set off that motion, the phonons' mean energy is 20 meV, and so the Huang–Rhys factor is 20. That makes the band 0.21 eV wide at half its height in the cold, and 0.35 eV at 300 K. The two states' parabolas cross 0.47 eV up, which is the classical barrier to capture without light. Any error in HSE06's gap passes into these energies. This capture is at the level (+2/+1), 1.26 eV above the valence-band top and 0.87 eV below the conduction-band bottom. That isn't among the levels above, since the state at a charge of +2 misses being stable by 0.12 eV where it comes nearest. In that state, with one unpaired electron and 30% of the atoms' spin on one In, it has 5 S at 2.53 to 2.86 Å and 1 Sb at 2.92 Å. Stiff modes rule the phonons' mean energy, and far softer ones the atoms' motion, so that Huang–Rhys factor can't be trusted. In our tests in GaN, this method's emission peaks were 0.15 to 0.9 eV too low.", "At a charge of +1 at least one starting structure didn't settle, or rearranged the whole cell, and is left out. No run was made at a negative charge, since the search stops where PBEsol shows no level of the defect's own for more electrons, so such a state isn't ruled out.", "No charge more negative than +1 was calculated. The defect may rearrange again to take more carriers, so which of those are stable isn't known.", "These numbers aren't settled, and are only for information. With the Fermi level at the valence-band top, the formation energy came out at 2.63 eV at a charge of 0. Counted from the valence-band top, the runs put the level (+1/0) at 2.13 eV.", "With the Fermi level less than 0.75 eV above the valence-band top its energy is below zero, so it would form until it had pushed the Fermi level back.", "The remaining notes are on the crystal's structure and ground state.", "Learned potentials relaxed some other structures of this formula and put them higher, and DFT didn't calculate them, so one may still be lower."]}, "run_times": {"this_property": ["Our DFT code, r²SCAN single point, 2 runs (20 atoms): 11 s (20 k-points) and 27 s (84 k-points) on 4 vCPUs (AMD EPYC).", "Our DFT code, r²SCAN single point with band energies, 2 runs (20 atoms, 20 k-points): 8 s (bands at 24 k-points) and 14 s (bands at 67 k-points) on 16 vCPUs (AMD EPYC).", "Our DFT code, r²SCAN single point with band energies (20 atoms, 48 k-points, bands at 4 k-points): 20 s on 4 vCPUs (AMD EPYC).", "Our DFT code, HSE06 single point with band energies (20 atoms, 24 k-points, bands at 7 k-points): 4.7 min on 16 vCPUs (AMD EPYC).", "Our DFT code, r²SCAN DFPT Γ-point phonons, permittivity and Born charges with their ground state (20 atoms, 36 k-points, further k-points of its own for the field's response): 95 s on 16 vCPUs (AMD EPYC).", "pydefect, finite-size charge corrections, 30 runs: 2 to 3 s each on 4 vCPUs (AMD EPYC), summing to 79 s.", "Its runs, timed or not, include those on the perfect crystal, and any on an element, but not those behind its hull of competing phases."]}}